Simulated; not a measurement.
{"formula": "Ba4RhCu", "space_group": "P2/m", "property": "orbital make-up of the electronic states", "method": {"name": "r²SCAN+rVV10, with Löwdin's projections of the states", "program": "our DFT code", "known_error": "In our tests on 61 crystals, our DFT code and VASP agreed within 0.05 eV on a centre and 1 point on a share nine times in ten, but another choice of orbitals often changes a share by 10 to 60% of itself, and typically moves a centre by 0.1 eV, or by 0.3 for an early metal's d and 0.7 for a metal's p."}, "notes": ["Our DFT code projects the states on free atoms' orbitals, made orthogonal by Löwdin's method, and our own script averages over energy, so counts and shares are approximate.", "A shell's centre is the mean energy of the middle 80% of its filled states, over all its element's atoms, and its marks are the means around their 10% and 90% points. Its count includes its share of the bonds, so a formally empty shell has one too.", "Energies are from the Fermi level, and states are counted down to −12 eV, or −17 for Ba 5p. A shell may have gaps between its marks, so its centre is a mean and needn't be a level. Weight in a distant band can pull a mark far out, and the centre too.", "Densities of states are of both spins, and are converged to about 5%, except beside narrow peaks and in dips. Those at the Fermi level are averaged over about 0.1 eV, so beside a steep edge they take in its tail.", "The rest of the states lies in shells that aren't named, such as most elements' outer s, or in no orbital, as between the atoms. Most metals' empty p shells aren't projected on, so their neighbours' counts and shares take in part of that weight.", "The empty d shell of Ba is projected on for the shares, and not for the counts.", "The d shell of Ba is wide enough to take in part of the neighbours' states, so its weight at the Fermi level can be too high.", "These states are calculated without spin–orbit coupling, which would split Ba 5p."], "structure": {"cell": {"a": 7.668, "b": 4.542, "c": 7.918, "beta": 109.79}, "sites": [["Ba", "2m", 0.2323, 0, 0.7625], ["Ba", "2n", 0.2329, 0.5, 0.2305], ["Rh", "1a", 0, 0, 0], ["Cu", "1f", 0, 0.5, 0.5]], "relaxed_in": "r²SCAN+rVV10", "starting_structure": "a calculated one from the Alexandria database"}, "values": {"filled_shells": {"Ba 5p": {"electrons_per_atom": 6.0, "centre_eV": -14.12, "lower_mark_eV": -14.4, "upper_mark_eV": -13.9}, "Rh 4d": {"electrons_per_atom": 9.1, "centre_eV": -1.8, "lower_mark_eV": -2.1, "upper_mark_eV": -1.5}, "Cu 3d": {"electrons_per_atom": 9.9, "centre_eV": -3.05, "lower_mark_eV": -3.1, "upper_mark_eV": -3.0}}, "states_at_the_fermi_level_per_eV_per_atom": 0.55, "mean_states_per_eV_per_atom_in_ranges_from_the_fermi_level": {"−1.5 to 0 eV": 0.6, "−0.3 to 0 eV": 0.45, "0 to 0.3 eV": 0.67, "0 to 1.5 eV": 1.22}, "shares_at_the_fermi_level_percent": {"Ba 5d": 70, "Rh 4d": 2, "the rest": 27}, "states_at_the_fermi_level_per_eV_per_atom_of_its_element": {"Ba 5d": 0.58, "Rh 4d": 0.076, "Cu 3d": 0.015}}, "ground_state": {"method": "r²SCAN+rVV10", "program": "our DFT code", "energy_above_hull_meV_per_atom": null, "magnetic_order": "antiferromagnetic"}, "notes_on_the_results": {"notes": ["Within 1.5 eV of the Fermi level the density of states, per eV and atom and averaged over about 0.1 eV, is highest (1.75) at +1.20 eV. Within 1.5 eV of the Fermi level it is lowest (0.43) at −0.15 eV.", "The remaining notes are on the crystal's structure and ground state.", "The spin density's absolute value adds up to 0.61 μB per formula unit, and the moments within atomic spheres, without their signs, to 0.07. Before it's relaxed, this state lies 2.6 meV per atom below the one without spin, and 2.5 on a finer k-mesh. Another pattern of the spins is too close in energy to rank, so the pattern is in doubt, and with it the bands near the Fermi level. DFT often gives a metal weak moments that the real one lacks, so this one's may not be real.", "The lowest ferrimagnetic state lies 1.1 meV per atom above this one, with the full k-points and before either is relaxed.", "The energy above the hull has no value, since the competing phases weren't searched for spins that no one atom holds, which could lower them too. The crystal's state without spin lies at least 73 meV per atom above the hull, by our list of measured and predicted phases in the same method, and perhaps much more."]}, "run_times": {"this_property": ["Our DFT code, r²SCAN+rVV10 single point with density of states, 4 runs (12 atoms, 96 k-points, 720-point k-mesh for the density of states, spin-polarised): 3.7 to 20 min each on 16 vCPUs (Intel Xeon), summing to 44 min.", "Of these, the runs added for the analysis of the shells (methods run: r²SCAN+rVV10) used 6.4 vCPU-hours.", "Of these, the runs added for the analysis of the Fermi level (methods run: r²SCAN+rVV10) used 5.4 vCPU-hours.", "A calculation may also rest on runs that weren't added for it."]}}